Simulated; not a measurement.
{"formula": "NbI3", "space_group": "C2/c", "property": "magnetic ground state among collinear orders", "method": {"name": "r²SCAN+rVV10", "program": "dft", "known_error": "On insulators without a U in our tests, it told rightly whether a magnet has a net moment or is an antiferromagnet in 124 of 135, missed measured ordered moments by 0.4 μB on average, and gave an order to 9 of 22 that really have none. Its competing phases and elements may have used one too. Put on one zero, their energies agreed within 0.13 meV per atom in nine of ten, but about one magnetic run in fifty ended in another state."}, "notes": ["The moments are spins alone, and a site's is that within a sphere whose radius is about 0.4 of its atom's shortest bond. That holds only a third to three quarters of a 4d or 5d ion's spin.", "The values with spin–orbit coupling rest on a further run, with no atom moved and the spins started along c. All the others leave it out.", "Without a U, the gap in r²SCAN+rVV10 of a compound with moments on an open d shell can be several times too narrow."], "caution": "Some of these results are doubtful; see the notes after them.", "structure": {"cell": {"a": 12.505, "b": 7.192, "c": 6.467, "beta": 90.68}, "sites": [["Nb", "4a", 0, 0, 0], ["I", "4e", 0, 0.3251, 0.25], ["I", "8f", 0.1625, 0.162, 0.7477]], "relaxed_in": "r²SCAN+rVV10", "starting_structure": "a calculated one from the Materials Project"}, "values": {"magnetic_order": "antiferromagnetic", "kind_of_order_is_decided_in_this_method": true, "net_moment_μB_per_formula_unit": 0.0, "site_moments_μB": {"Nb": [1.14, -1.14]}, "with_spin_orbit": {"sizes_of_spin_moments_μB": {"Nb": 1.13}}, "without_it_on_the_same_k_points": {"sizes_of_spin_moments_μB": {"Nb": 1.13}}, "list_of_orders": [{"order": "spins opposed in all of the Nb–Nb pairs at 3.35 Å and none at 7.08 Å", "energy_meV_per_magnetic_atom": -5.7}, {"order": "parallel spins", "energy_meV_per_magnetic_atom": 0}, {"order": "the ground state's order (spins opposed in all of the Nb–Nb pairs at 3.35 Å and 2/3 at 7.08 Å)", "energy_meV_per_magnetic_atom": 2.8}, {"order": "spins opposed in none of the Nb–Nb pairs at 3.35 Å and 1/3 at 7.08 Å", "energy_meV_per_magnetic_atom": 9.6}]}, "ground_state": {"method": "r²SCAN+rVV10", "program": "dft", "energy_above_hull_meV_per_atom": 39}, "notes_on_the_results": {"notes": ["By their coarse meshes of k-points, the list's energies can be several meV off.", "The crystal's relaxation began in space group C2/m with 8 atoms in the primitive cell, and didn't keep that symmetry.", "Spins are opposed in all of the Nb–Nb pairs at 3.23 Å. The spins form alternating (1 0 −1) layers, 2.9 Å apart.", "This is the lowest state found from eight collinear starts. The list's distances and energies, per Nb, are from rougher runs with fewer k-points, on the structure relaxed from parallel spins. With the two compared states relaxed and with the full k-points, this state lies 51 meV per Nb below parallel spins. The order that is lowest in the list ends 4.9 meV per Nb above this one. The list leaves out further states, from +17.3 up. In the list, the states at 0 and +9.6 are metals.", "This order ends lower than in the list, after a relaxation that strains the crystal by up to 3.6%.", "The starting and relaxed structures are both distorted forms of one more symmetric crystal, but about different axes of it. The given structure, and any values by direction, are those of one domain of that distortion. A mixture of domains, or warmth, could average the distortion out."]}}